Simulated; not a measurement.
{"formula": "Na3Tl2TaSe6", "space_group": "C2/m", "property": "electric field gradients and quadrupole couplings", "method": {"name": "r²SCAN+rVV10", "program": "dft", "known_error": "In our tests on 74 crystals, 83 quadrupole couplings of various elements lay typically 10% from the measured ones, and within 25% four times in five, though small ones can be far off."}, "notes": ["The gradients are for atoms at rest. Vzz is the tensor's principal value of largest size. A coupling is the size of eQVzz/h, for the isotope's tabulated quadrupole moment Q (Stone, IAEA, INDC(NDS)-0833, 2021). A site's number counts its element's sites in the structure's order.", "Spin–orbit coupling is left out, which can move the gradients at and beside Tl and Ta. In our tests it moved some heavy elements' by next to nothing, and Bi's in Bi₂Se₃ by over half.", "We haven't compared a gradient at Tl with measurement, so the known error doesn't cover it."], "caution": "Some of these results are doubtful; see the notes after them.", "values": {"sites": {"Na1": {"Vzz_1e21_V_per_m2": 1.01, "asymmetry": 0.39, "Vzz_axis": "at 88° to its shortest bond (to Se)", "isotope": "23Na", "quadrupole_coupling_size_MHz": 2.55, "highest_NQR_line_MHz": 1.31}, "Na2": {"Vzz_1e21_V_per_m2": -0.46, "asymmetry": 0.36, "Vzz_axis": "towards a neighbouring Se", "isotope": "23Na", "quadrupole_coupling_size_MHz": 1.16, "highest_NQR_line_MHz": 0.59}, "Tl": {"Vzz_1e21_V_per_m2": 1.71, "asymmetry": 0.26}, "Ta": {"Vzz_1e21_V_per_m2": -4.01, "asymmetry": 0.21, "isotope": "181Ta", "quadrupole_coupling_size_MHz": 308, "highest_NQR_line_MHz": 65.6}, "Se1": {"Vzz_1e21_V_per_m2": -9.46, "asymmetry": 0.53}, "Se2": {"Vzz_1e21_V_per_m2": -6.89, "asymmetry": 0.67}}}, "structure": {"cell": {"a": 7.154, "b": 12.354, "c": 7.101, "beta": 110.05}, "sites": [["Na", "2a", 0, 0, 0], ["Na", "4g", 0, 0.3215, 0], ["Tl", "4h", 0, 0.1645, 0.5], ["Ta", "2d", 0, 0.5, 0.5], ["Se", "4i", 0.284, 0, 0.7267], ["Se", "8j", 0.2235, 0.3514, 0.7275]], "relaxed_in": "r²SCAN+rVV10", "starting_structure": "a calculated one from the Alexandria database"}, "ground_state": {"method": "r²SCAN+rVV10", "program": "dft", "energy_above_hull_meV_per_atom": 23, "magnetic_order": "none"}, "notes_on_the_results": {"notes": ["At Tl, Ta, Se1 and Se2, a coarser mesh of k-points may change the gradient by up to a quarter, or by 0.04 × 10²¹ V/m² where it is small."]}, "run_times": {"this_property": ["r²SCAN+rVV10 single point with electric field gradients, 2 runs (12 atoms): 26 s (288 k-points) and 47 s (9×9×9 k-mesh) on 16 vCPUs (Intel Xeon)."]}}